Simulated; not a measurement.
{"formula": "Cs6SI2Br2", "space_group": "C2/m", "property": "spin–orbit splittings at the band edges", "method": {"name": "r²SCAN with spin–orbit coupling", "program": "dft", "known_error": "In our tests on 11 semiconductors with no atom heavier than tellurium, r²SCAN's split-off energies were typically 5% under the measured ones (in Carrier and Wei, arXiv:cond-mat/0403409), while its gaps are usually too narrow, and its spin splittings have had only one test against measurement (Sakano et al., arXiv:1205.3005)."}, "notes": ["The bands, and so the gap, were made self-consistent with spin–orbit coupling, with no atom moved.", "The crystal has an inversion, which with time reversal keeps every level twofold, so no band's spins are split.", "Coordinates of k are in the reciprocal axes of the conventional cell.", "The remaining notes are on the crystal's structure and ground state.", "The gap in r²SCAN+rVV10 is typically 20 to 30% too narrow, by our tests."], "structure": {"cell": {"a": 9.1, "b": 15.251, "c": 9.252, "beta": 108.54}, "sites": [["Cs", "4i", 0.2249, 0, 0.7796], ["Cs", "8j", 0.2216, 0.1627, 0.2101], ["S", "2a", 0, 0, 0], ["I", "4h", 0, 0.1784, 0.5], ["Br", "4g", 0, 0.3411, 0]], "relaxed_in": "r²SCAN+rVV10", "starting_structure": "a calculated one from the Alexandria database"}, "values": {"r²SCAN_gap_without_the_coupling_eV": 2.25, "r²SCAN_gap_with_the_coupling_eV": 2.25, "valence_top_at": "zone-boundary point k = (0, 1, 0)", "conduction_bottom_at": "Γ", "valence_spin_splitting_meV": 0, "valence_spin_splitting_coefficient_α_eV_Å": 0, "conduction_spin_splitting_meV": 0, "conduction_spin_splitting_coefficient_α_eV_Å": 0}, "ground_state": {"method": "r²SCAN+rVV10", "program": "dft", "energy_above_hull_meV_per_atom": 82, "magnetic_order": "none"}, "notes_on_the_results": {"notes": ["Without the coupling, the valence edge at the zone-boundary point k = (0, 1, 0) has three levels within 40 meV. With it, the second pair of levels there lies 27 meV lower than the first, and the third 53 meV lower. The closest fit to one threefold level has a split-off energy of 30 meV. That doesn't count as a value, since unrelated levels can fit so small an energy by chance.", "Without the coupling, the conduction edge isn't a threefold level that lies clear of the other bands, so it gets no split-off energy."]}, "run_times": {"this_property": ["r²SCAN single point, 2 runs (11 atoms): 22 s (3×3×3 k-mesh) and 29 s (64 k-points) on 4 vCPUs (Intel Xeon).", "r²SCAN single point with band energies, 2 runs (11 atoms, 3×3×3 k-mesh): 22 s (bands at 36 k-points) and 23 s (bands at 58 k-points) on 16 vCPUs (Intel Xeon).", "r²SCAN+SOC single point with band energies (11 atoms, 3×3×3 k-mesh, with a search for the band edges over many further k-points): 35 s on 16 vCPUs (Intel Xeon).", "Together these used 25 vCPU-minutes."]}}